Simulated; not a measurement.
{"series": "Core levels after adsorption of the compounds MBr4 on bare Cu(111)", "what_changes": "the central atom M", "about": "These values are gathered from the members' own records, and the series may have further members that aren't given here. A pair of members is compared in the methods that have both. The methods disagree on it if two put it in opposite orders, each by more than any stated margin, and it's otherwise too close to tell if one is within that margin. Signs are counted likewise. A percentage is null where the mean size is within the margin. Agreement between methods doesn't show that they're right.", "quantities": [{"quantity": "shift of the named atom's line from the free molecule's, in eV", "methods_and_checks": ["Plane-wave PAW DFT in VASP 6.6.1, as the difference of total energies with and without a core hole, corrected on a surface for the hole's periodic images. Each functional takes the same structure, which r²SCAN+rVV10 in our DFT code relaxed, mostly from a learned potential's proposal. Each element's binding energies are tied to one measured line, so the functionals' agreement on their size shows little, and it's their changes between members that test them. The runs have a frozen core, and on our test molecules r²SCAN's 2p shifts of Al, Si, P and S were on average 6 to 7% larger than all-electron PySCF's, by up to 0.6 eV, and some metals' were off by as large a share or more. A small shift whose initial- and final-state parts nearly cancel can be off by a larger one. A member with unlike atoms of an element gives the sort that its note names. Unless the quantity names an element, that atom can be of another element from one member to the next, as the one that binds comes first. Outside metals each face has its own zero, its vacuum level, so a change of binding energy between faces includes that of their potentials, and spectra wouldn't show it as it stands. Members can differ in their site and coverage, and their own records have the known errors."], "members": [{"member": "TiBr4", "note": "2p3/2 of Ti in TiBr4, bonded to 4 Br, and to 3 Cu of the surface; counted from free TiBr4's Ti bonded to 4 Br; its own record has a doubt; its sort is unchecked against measurements. The runs have no spin, and for such a Ti cases with and without spin compare poorly.", "RPBE": -4.35, "PBEsol": -4.04}, {"member": "ZrBr4", "note": "3d5/2 of Zr in ZrBr4, bonded to 4 Br, and to 3 Cu of the surface; counted from free ZrBr4's Zr bonded to 4 Br; its sort is unchecked against measurements", "r²SCAN": -3.49, "RPBE": -3.49, "PBEsol": -3.21}, {"member": "HfBr4", "note": "4f7/2 of Hf in HfBr4, bonded to 4 Br, and to 3 Cu of the surface; counted from free HfBr4's Hf bonded to 4 Br; its sort is unchecked against measurements", "r²SCAN": -3.1, "RPBE": -3.09, "PBEsol": -2.86}]}, {"quantity": "Br 3d5/2 binding energy from the Fermi level, in eV", "methods_and_checks": ["Plane-wave PAW DFT in VASP 6.6.1, as the difference of total energies with and without a core hole, corrected on a surface for the hole's periodic images. Each functional takes the same structure, which r²SCAN+rVV10 in our DFT code relaxed, mostly from a learned potential's proposal. Each element's binding energies are tied to one measured line, so the functionals' agreement on their size shows little, and it's their changes between members that test them. The runs have a frozen core, and on our test molecules r²SCAN's 2p shifts of Al, Si, P and S were on average 6 to 7% larger than all-electron PySCF's, by up to 0.6 eV, and some metals' were off by as large a share or more. A small shift whose initial- and final-state parts nearly cancel can be off by a larger one. A member with unlike atoms of an element gives the sort that its note names. Unless the quantity names an element, that atom can be of another element from one member to the next, as the one that binds comes first. Outside metals each face has its own zero, its vacuum level, so a change of binding energy between faces includes that of their potentials, and spectra wouldn't show it as it stands. Members can differ in their site and coverage, and their own records have the known errors."], "members": [{"member": "TiBr4", "note": "3d5/2 of Br in TiBr4, bonded to Ti, and to 2 Cu of the surface; its sort is unchecked against measurements", "r²SCAN": 69.04, "RPBE": 69.1, "PBEsol": 69.07}, {"member": "ZrBr4", "note": "3d5/2 of Br in ZrBr4, bonded to Zr, and to 2 Cu of the surface; its sort is unchecked against measurements", "r²SCAN": 69.01, "RPBE": 69.06, "PBEsol": 69.03}, {"member": "HfBr4", "note": "3d5/2 of Br in HfBr4, bonded to Hf, and to 2 Cu of the surface; its sort is unchecked against measurements", "r²SCAN": 69.03, "RPBE": 69.09, "PBEsol": 69.05}], "agreement": {"margin": 0.1, "all methods": {"on_each_member's_sign": {"agree": 3, "disagree": 0}, "on_each_pair's_order": {"agree": 0, "disagree": 0, "too_close_to_tell": 3}}, "RPBE against r²SCAN": {"on_each_member's_sign": {"agree": 3, "disagree": 0}, "on_each_pair's_order": {"agree": 0, "disagree": 0, "too_close_to_tell": 3}, "mean_difference": 0.0567, "mean_absolute_difference_as_percent_of_the_mean_size": 0.1, "mean_absolute_difference_in_changes_between_members_as_percent_of_their_mean_size": null}, "PBEsol against r²SCAN": {"on_each_member's_sign": {"agree": 3, "disagree": 0}, "on_each_pair's_order": {"agree": 0, "disagree": 0, "too_close_to_tell": 3}, "mean_difference": 0.0233, "mean_absolute_difference_as_percent_of_the_mean_size": 0.0, "mean_absolute_difference_in_changes_between_members_as_percent_of_their_mean_size": null}}}, {"quantity": "shift from the substrate's own line, of a surface atom that the species has changed, in eV", "methods_and_checks": ["Plane-wave PAW DFT in VASP 6.6.1, as the difference of total energies with and without a core hole, corrected on a surface for the hole's periodic images. Each functional takes the same structure, which r²SCAN+rVV10 in our DFT code relaxed, mostly from a learned potential's proposal. Each element's binding energies are tied to one measured line, so the functionals' agreement on their size shows little, and it's their changes between members that test them. The runs have a frozen core, and on our test molecules r²SCAN's 2p shifts of Al, Si, P and S were on average 6 to 7% larger than all-electron PySCF's, by up to 0.6 eV, and some metals' were off by as large a share or more. A small shift whose initial- and final-state parts nearly cancel can be off by a larger one. A member with unlike atoms of an element gives the sort that its note names. Unless the quantity names an element, that atom can be of another element from one member to the next, as the one that binds comes first. Outside metals each face has its own zero, its vacuum level, so a change of binding energy between faces includes that of their potentials, and spectra wouldn't show it as it stands. Members can differ in their site and coverage, and their own records have the known errors."], "members": [{"member": "TiBr4", "note": "2p3/2 of surface Cu bonded to 9 Cu, and to Ti of the species; its sort is unchecked against measurements", "r²SCAN": 0.43, "RPBE": 0.41, "PBEsol": 0.4}, {"member": "ZrBr4", "note": "2p3/2 of surface Cu bonded to 9 Cu, and to Zr of the species; its sort is unchecked against measurements", "r²SCAN": 0.54, "RPBE": 0.51, "PBEsol": 0.51}, {"member": "HfBr4", "note": "2p3/2 of surface Cu bonded to 9 Cu, and to Hf of the species; its sort is unchecked against measurements", "r²SCAN": 0.57, "RPBE": 0.54, "PBEsol": 0.53}], "agreement": {"margin": 0.1, "all methods": {"on_each_member's_sign": {"agree": 3, "disagree": 0}, "on_each_pair's_order": {"agree": 1, "disagree": 0, "too_close_to_tell": 2}}, "RPBE against r²SCAN": {"on_each_member's_sign": {"agree": 3, "disagree": 0}, "on_each_pair's_order": {"agree": 1, "disagree": 0, "too_close_to_tell": 2}, "mean_difference": -0.0267, "mean_absolute_difference_as_percent_of_the_mean_size": 5.2, "mean_absolute_difference_in_changes_between_members_as_percent_of_their_mean_size": null}, "PBEsol against r²SCAN": {"on_each_member's_sign": {"agree": 3, "disagree": 0}, "on_each_pair's_order": {"agree": 2, "disagree": 0, "too_close_to_tell": 1}, "mean_difference": -0.0333, "mean_absolute_difference_as_percent_of_the_mean_size": 6.5, "mean_absolute_difference_in_changes_between_members_as_percent_of_their_mean_size": null}}}]}